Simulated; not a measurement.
{"material": "amorphous Si₉₁B₉ oxynitride with 24% N", "nominal_atomic_percent": {"B": 3.28, "N": 15.26, "O": 48.32, "Si": 33.14}, "how_its_cells_were_made": "The learned potential PET-MAD-S 1.6 cooled 6 melts of about 101 atoms (starting temperature 4300 to 4500 K) at 120 K/ps, with its pressure corrected to DFT's, to 45% of their starting temperature, and then to 300 K in a few ps. VASP, in r²SCAN+rVV10 without spin, then relaxed each glass's atoms and volume at 0 K. Springs kept the hot anions from pairing. So fast a quench leaves more disorder than a real glass has, and the composition may really crystallise or unmix.", "caution": "Some of these results are doubtful; see the notes after them.", "cell": "Number 3 of 6. One cell's values scatter about the glass's.", "atoms_in_the_cell": {"B": 4, "N": 16, "O": 50, "Si": 34}, "structure": {"method": "A learned potential's quench, last relaxed in r²SCAN+rVV10 by our DFT code.", "cubic_cell_side_angstrom": 11.436, "positions_angstrom": {"B": [[0.37, 6.39, 4.55], [7.42, 3.55, 10.1], [6.28, 1.4, 10.36], [4.39, 9.96, 1.97]], "N": [[0.54, 1.45, 6.36], [6.45, 10.03, 7.68], [6.57, 9.23, 10.56], [5.81, 10.21, 1.98], [2.48, 7.83, 7.39], [4.24, 5.11, 1.45], [3.66, 10.07, 3.23], [1.86, 10.59, 7.52], [5.99, 10.75, 4.8], [5.9, 1.37, 6.89], [2.47, 2.97, 2.08], [4.14, 9.31, 0.62], [4.12, 9.51, 9.01], [6.76, 2.61, 10.67], [1.17, 4.96, 0.77], [5.83, 0.25, 10.0]], "O": [[5.71, 4.02, 6.27], [8.69, 9.32, 8.88], [0.11, 8.9, 6.29], [1.73, 11.04, 4.76], [8.9, 8.54, 6.47], [2.3, 10.54, 10.35], [3.66, 0.8, 8.74], [3.49, 1.29, 3.78], [0.4, 8.79, 8.85], [5.33, 7.49, 7.37], [10.36, 6.56, 1.33], [10.58, 6.81, 5.08], [1.94, 3.26, 4.72], [8.2, 10.65, 3.2], [0.55, 6.0, 3.27], [0.66, 2.2, 0.27], [8.86, 2.33, 2.88], [3.91, 3.1, 7.84], [8.05, 3.22, 7.21], [1.82, 0.3, 2.05], [1.49, 6.41, 5.31], [7.14, 7.11, 9.27], [10.4, 4.22, 2.18], [6.51, 1.17, 2.76], [4.1, 9.4, 6.05], [0.24, 3.85, 9.68], [3.53, 5.44, 6.62], [7.27, 2.55, 4.81], [10.68, 3.35, 4.7], [10.05, 4.98, 7.93], [9.51, 9.07, 1.67], [5.32, 8.19, 4.02], [7.87, 7.98, 3.49], [3.28, 1.0, 6.28], [6.1, 5.89, 3.38], [2.29, 7.87, 10.48], [11.39, 8.52, 11.39], [6.32, 7.7, 1.44], [8.22, 11.1, 6.47], [10.09, 9.2, 4.21], [7.58, 5.8, 7.23], [6.58, 3.69, 2.39], [8.11, 4.47, 9.51], [0.04, 1.87, 2.84], [5.35, 5.23, 8.54], [8.91, 7.73, 10.99], [0.03, 6.43, 9.77], [4.42, 3.81, 3.85], [2.73, 3.66, 10.91], [1.16, 5.37, 7.68]], "Si": [[6.39, 7.42, 3.07], [4.07, 8.51, 7.42], [6.34, 6.44, 8.08], [1.77, 0.34, 6.23], [8.49, 4.62, 7.88], [2.62, 11.39, 3.44], [0.69, 7.86, 10.13], [11.43, 5.16, 8.77], [1.19, 9.02, 7.46], [5.88, 9.07, 0.68], [4.57, 4.46, 7.32], [7.28, 2.51, 3.19], [7.89, 8.35, 9.95], [2.15, 6.26, 6.76], [2.88, 4.33, 1.02], [3.19, 9.2, 10.69], [10.3, 2.95, 3.14], [1.27, 1.81, 1.73], [5.26, 4.67, 2.67], [3.14, 2.87, 3.63], [10.24, 8.33, 5.55], [11.4, 5.45, 1.86], [4.24, 1.58, 7.42], [6.65, 11.08, 3.21], [0.57, 2.61, 5.26], [8.9, 9.2, 3.15], [5.82, 10.21, 9.31], [1.1, 3.65, 11.04], [10.05, 7.97, 0.66], [4.73, 9.59, 4.56], [6.54, 11.25, 6.39], [6.75, 2.79, 6.29], [8.17, 9.7, 7.38], [2.87, 10.88, 8.86]]}}, "density": {"method": "The volume that VASP's r²SCAN+rVV10 gave after the learned potential's quench.", "known_error": "It was 4% from the measured density (root mean square) in 45 oxide glasses and dense films.", "g_per_cm3": 2.25}, "thermal_conductivity": {"method": "Calculated by the harmonic theory of Allen and Feldman, in r²SCAN+rVV10 without spin, by our plane-wave PAW DFT code. That relaxed the cell's atoms again at its volume, to 0.003 eV/Å, and found its force constants by perturbation theory, at 500 eV and Γ. They were interpolated to 4×4×4 wavevectors, with the long-ranged forces of the Born charges. A mode's diffusivity sums its couplings to the others by the heat flux, and we gave that sum's delta function a Gaussian's standard deviation of 1.5 meV, which is four spacings of the lower half of the modes. The modes have Bose–Einstein statistics, and the structure is frozen at every temperature. Anharmonicity, the long free paths of sound waves, any electrons' heat and a film's interfaces are left out.", "known_error": "It usually reads low, and it failed its check on films. For about 55 bulk oxide glasses at room temperature, it gave a median 0.8 of the measured value, and 0.65 to 1.1 for eight in ten. About a quarter of those were measured as diffusivities, which we multiplied by our own heat capacities. For 19 oxide and nitride films the median was 0.8 too, but that range was 0.5 to 1.6, and it predicted the changes between one laboratory's films no better than assuming none. In–Zn and In–Ga–Zn oxides read 0.45 to 0.75, and no oxide of Hf or Zr could be checked. Other temperatures are nearly unchecked, and the cold values can be much lower still, as Si₃N₄'s was at 100 K.", "at_300_k_w_per_m_k": 0.869, "along_x_y_and_z_at_300_k_w_per_m_k": [0.893, 0.827, 0.886], "by_temperature_w_per_m_k": {"100 K": 0.4, "150 K": 0.577, "200 K": 0.705, "250 K": 0.798, "300 K": 0.869, "400 K": 0.966, "500 K": 1.03, "600 K": 1.07}}, "dielectric_response": {"method": "Perturbation theory in r²SCAN+rVV10 by our DFT code, on a shifted 2×2×2 mesh, with the ions' part from the harmonic modes at Γ. One soft mode can dominate that part in a cell.", "known_error": "These weren't themselves checked against measurements. In 356 oxide cells both constants were a median 2% above those of a method in VASP, whose static constant erred by about 25% against measured oxides. That one was 1.6 to 1.8 times too high for five of nine films with much La or Zr, and only 0.4 to 0.6 of the four highest measured constants, those of Nb₂O₅, SrTa₂O₆, LaLuO₃ and a bismuth borate.", "electronic_dielectric_constant": 2.42, "static_dielectric_constant": 4.28, "mean_born_charges_e": {"B": 1.95, "N": -1.96, "O": -1.65, "Si": 3.11}}, "notes_on_the_results": {"caution": ["In this cell, as last relaxed in r²SCAN+rVV10 by our DFT code, boron has only two neighbours within 2 Å at 2 of 4 sites. The learned potential's fast quench often leaves such atoms, which a real glass needn't have. In r²SCAN+rVV10, cells with them typically have a harmonic mode at 1,800 to 2,100 cm⁻¹, which cells without them lack."]}, "run_times": ["r²SCAN+rVV10 relaxation, perturbation theory with a field and Allen–Feldman sums in our DFT code (104 atoms): 403 s on 16 vCPUs (AMD EPYC)."]}